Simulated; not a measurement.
{"material": "amorphous SiO₂/largely crystalline HfO₂ with an oxide layer of 75% Sr and 25% Eu", "family": "dipole layers between amorphous silica and largely crystalline hafnia", "design": {"dopant": "Eu", "codopant": "Sr", "share": 75}, "added_cations_1e14_per_cm2": {"Eu": 1.81, "Sr": 5.44}, "method": "Learned potentials made this structure. NEP89 quenched the two films, and PET-MAD relaxed them, and then, with every mass set to 25 u, melted the middle of the stack at 5000 K, held it at 3200 K for 4.5 ps, cooled it to 1400 K in 9 ps and then to 100 K, and relaxed it. r²SCAN in VASP at 420 eV (PAW, Γ point, dipole correction) then relaxed it for up to 12 steps, towards 0.12 eV/Å. Atoms tagged 0 stayed where the potentials put them, and those tagged 2 moved as one body. A threshold shift is the vacuum step of a blank, which is the same stack with a layer of HfO₂, less this stack's. The learned potential is poor for open 4f shells, so it melted Y in place of Eu, and only the DFT relaxation tells the two apart. There Eu is trivalent, with its 4f electrons held in the core, so their levels are left out of the gap. Our DFT code has no PAW file of Eu, Gd or Yb with 4f in the core, so VASP calculated these cells. The undoped ones are our DFT code's.", "check_against_measurements": "This method missed its check: for six elements, differences between mean shifts were 0.32 V off, where 0.25 was allowed and predicting no change gives 0.44. That supports a large change's direction, and not its size. The other quantities are unchecked. No measured shift was compared for Eu. Measured with Sr alone, in other stacks: the most negative of five caps of unknown dose (Kirsch et al., Applied Physics Letters, 2008), whose shifts were 0.25 to 0.6 V in size (Sivasubramani et al., VLSI Symposium 2007).", "limits": "There is no silicon channel, gate metal or fixed charge, and the layer was put at the interface by hand. The potentials have no explicit long-range electrostatics. PET-MAD's energies favour large dipoles more than r²SCAN's do, so it probably exaggerates differences between layers. The slab's free faces can set its gap. The melt's height is fixed by an assumed volume for each oxide, which the added thickness mostly repeats.", "note": "This is one small glass. Its step scatters from glass to glass by 0.6 to 1.2 V, depending on the layer, so only the mean of many is a prediction. A state's shares are of its weight inside VASP's PAW spheres, and another division would give other shares.", "zero_of_the_shifts": "The blank only adds HfO₂ to HfO₂, which should shift nothing, yet its vacuum step lies 0.26 ± 0.05 V from that of the stack with no layer, for an unknown cause. So the zero of these shifts is unsure by about that much, and those from the blank were mostly more negative than the measured ones.", "threshold_shift_of_all_cells_V": {"mean": -1.008, "standard_error": 0.083, "cells": 128, "mean_from_the_stack_with_no_layer": -0.743}, "r2SCAN": {"vacuum_step_hafnia_less_silica_eV": -1.184, "slab_gap_eV": 3.92, "highest_filled_state_shares": {"O": 0.93, "Si": 0.0, "Hf": 0.07, "Eu": 0.0, "Sr": 0.0}, "lowest_empty_state_shares": {"O": 0.14, "Si": 0.0, "Hf": 0.85, "Eu": 0.01, "Sr": 0.0}, "threshold_shift_V": -0.155, "largest_force_left_eV_per_angstrom": 0.754, "dopants": {"Eu": {"effective_coordination_number": 6.31, "oxygen_bond_angstrom": 2.399, "share_of_its_oxygens_on_Si": 0.57, "share_of_its_oxygens_on_Hf": 0.71}, "Sr": {"effective_coordination_number": 4.91, "oxygen_bond_angstrom": 2.512, "share_of_its_oxygens_on_Si": 0.75, "share_of_its_oxygens_on_Hf": 0.29}}, "Si_O_Si_bridges": 40, "oxygens_on_one_Si": 16, "O_O_bonds": 0}, "structure_from_the_learned_potentials": {"cell_angstrom": [10.5, 10.5, 30.0], "elements": "O Si O O O O Si O O O Si O O O Si O O Si O Si O Si O O O Si O Si Si O Si Si O O O O Si O O O O O Si O O O O O Si Si Si Si O O O O O O O O Si O O Si Si Si O O Si O Si O Hf O O O Hf Hf Hf O O O Hf Hf O O O Hf Hf O O Hf O O O O Hf O O Hf Hf Hf O O O O O O Hf O Hf O O O O O Hf O Hf Hf O Hf O Hf O O O O O O Hf O Hf O O O O O Hf Hf O O O O Eu O Sr O Sr O O O Eu Sr Sr O O Sr Sr O O", "tags": "10101111011001011011101010001011110111000010000100101010010000010110110022222221112212211212111112211222112221112121212121212121221122121211121111111111111111111", "positions_angstrom": [[0.98, 1.166, 13.291], [9.276, 6.598, 9.181], [2.41, 0.061, 11.553], [2.996, 5.014, 5.464], [8.373, 3.212, 10.59], [1.245, 6.496, 17.276], [10.194, 4.272, 14.025], [10.383, 9.615, 11.825], [1.563, 6.036, 7.195], [8.804, 6.022, 10.632], [0.822, 0.356, 11.813], [9.256, 2.443, 7.748], [2.486, 1.594, 9.188], [6.586, 9.456, 13.496], [8.118, 1.306, 7.637], [7.286, 0.886, 11.709], [7.105, 4.795, 12.201], [5.619, 5.34, 8.735], [4.87, 10.363, 11.618], [3.571, 9.548, 10.951], [9.843, 2.795, 14.62], [3.418, 9.474, 7.718], [5.556, 1.361, 13.722], [8.483, 7.932, 8.662], [4.653, 0.166, 15.934], [4.455, 5.193, 6.166], [5.246, 6.572, 5.804], [1.819, 4.564, 6.531], [6.086, 0.201, 12.643], [4.248, 5.209, 7.824], [5.186, 1.604, 15.35], [1.459, 2.571, 10.037], [9.036, 5.157, 14.858], [1.221, 4.67, 14.23], [0.328, 7.123, 9.127], [9.768, 4.461, 12.459], [1.092, 7.894, 16.4], [2.241, 3.491, 11.075], [0.644, 3.569, 9.035], [4.739, 2.2, 7.881], [10.146, 8.079, 6.753], [4.772, 8.794, 7.142], [9.087, 6.603, 15.7], [6.522, 4.073, 8.216], [7.016, 1.912, 6.603], [3.622, 9.763, 9.32], [6.17, 6.789, 8.262], [5.834, 2.835, 10.909], [5.922, 2.996, 7.124], [5.887, 7.631, 6.889], [7.224, 2.018, 10.527], [8.675, 8.676, 7.237], [6.497, 2.242, 16.154], [8.685, 10.321, 7.286], [0.418, 1.534, 10.749], [0.257, 4.085, 6.428], [2.465, 3.141, 7.052], [7.854, 7.485, 15.248], [2.119, 8.528, 7.571], [7.323, 1.287, 9.052], [10.026, 3.853, 7.881], [3.101, 0.407, 6.985], [5.366, 3.873, 5.864], [8.531, 4.602, 11.44], [0.922, 7.451, 7.634], [0.142, 1.341, 14.702], [4.469, 4.483, 12.617], [9.201, 5.213, 8.282], [5.65, 4.336, 11.584], [5.321, 5.333, 10.303], [3.167, 1.871, 7.733], [7.318, 8.254, 6.399], [9.721, 2.427, 23.007], [8.366, 9.431, 24.467], [3.115, 5.927, 24.477], [8.366, 5.926, 24.469], [9.734, 5.926, 23.0], [7.064, 4.174, 24.106], [9.734, 9.428, 22.998], [9.451, 5.775, 20.804], [4.23, 9.507, 20.842], [7.032, 6.091, 20.041], [1.819, 7.676, 24.107], [7.071, 7.677, 24.098], [1.615, 9.492, 20.87], [8.307, 0.691, 22.517], [5.916, 2.429, 24.535], [0.244, 2.39, 19.296], [8.335, 7.65, 20.457], [3.058, 4.169, 22.526], [1.679, 2.485, 20.699], [1.811, 0.679, 24.114], [6.69, 3.949, 18.717], [4.149, 0.708, 18.774], [4.606, 7.617, 18.994], [5.745, 5.689, 16.924], [5.51, 9.52, 18.955], [0.663, 2.427, 24.536], [5.586, 4.174, 22.722], [5.449, 2.366, 19.28], [2.738, 4.296, 20.354], [4.481, 5.927, 23.004], [0.338, 4.174, 22.724], [5.926, 5.932, 24.527], [10.454, 7.411, 15.277], [6.912, 2.437, 20.723], [3.07, 7.679, 22.523], [5.585, 0.681, 22.722], [4.469, 2.428, 23.014], [1.351, 4.012, 18.644], [2.831, 0.635, 20.441], [4.173, 5.829, 20.815], [5.927, 9.426, 24.528], [7.02, 9.222, 20.29], [5.596, 7.679, 22.71], [9.457, 0.676, 18.881], [7.064, 0.68, 24.106], [6.713, 0.8, 18.85], [4.481, 9.429, 23.006], [0.387, 9.497, 19.202], [3.107, 2.43, 24.495], [2.971, 7.804, 20.316], [8.308, 4.168, 22.518], [8.056, 4.156, 20.369], [0.674, 5.93, 24.531], [0.361, 9.193, 17.137], [3.115, 9.43, 24.478], [4.21, 2.372, 20.86], [0.337, 0.681, 22.723], [3.056, 0.691, 22.528], [5.37, 5.751, 18.88], [6.44, 8.937, 17.411], [1.813, 4.174, 24.113], [8.358, 2.429, 24.486], [1.696, 6.105, 20.108], [0.348, 7.678, 22.714], [9.35, 3.944, 18.817], [8.321, 7.679, 22.513], [8.074, 0.646, 20.408], [0.058, 5.748, 18.749], [9.44, 9.503, 20.882], [0.673, 9.424, 24.53], [4.098, 4.074, 18.827], [9.437, 2.404, 20.869], [2.573, 10.461, 16.843], [1.228, 1.471, 15.92], [5.482, 8.17, 15.37], [9.012, 5.952, 17.206], [8.106, 0.031, 16.741], [2.325, 8.798, 18.68], [1.487, 0.808, 18.803], [2.477, 8.468, 15.811], [7.332, 4.3, 16.597], [2.423, 4.137, 16.27], [8.917, 8.872, 13.398], [9.532, 0.209, 14.866], [9.838, 7.696, 19.128], [3.325, 2.271, 12.836], [2.604, 5.829, 11.718], [3.966, 2.651, 15.343], [3.404, 8.042, 11.398]]}, "structure_after_r2SCAN": {"cell_angstrom": [10.5, 10.5, 30.0], "elements": "O Si O O O O Si O O O Si O O O Si O O Si O Si O Si O O O Si O Si Si O Si Si O O O O Si O O O O O Si O O O O O Si Si Si Si O O O O O O O O Si O O Si Si Si O O Si O Si O Hf O O O Hf Hf Hf O O O Hf Hf O O O Hf Hf O O Hf O O O O Hf O O Hf Hf Hf O O O O O O Hf O Hf O O O O O Hf O Hf Hf O Hf O Hf O O O O O O Hf O Hf O O O O O Hf Hf O O O O Eu O Sr O Sr O O O Eu Sr Sr O O Sr Sr O O", "tags": "10101111011001011011101010001011110111000010000100101010010000010110110022222221112212211212111112211222112221112121212121212121221122121211121111111111111111111", "positions_angstrom": [[1.384, 0.774, 13.514], [9.276, 6.598, 9.181], [2.824, 0.093, 11.625], [2.996, 5.014, 5.464], [8.391, 3.264, 10.438], [1.379, 6.104, 16.533], [10.441, 3.958, 13.605], [10.831, 9.555, 11.565], [1.563, 6.036, 7.195], [8.767, 6.097, 10.632], [1.218, 0.299, 11.878], [9.256, 2.443, 7.748], [2.486, 1.594, 9.188], [6.846, 9.466, 13.385], [8.118, 1.306, 7.637], [7.503, 0.953, 11.669], [7.253, 4.739, 12.214], [5.619, 5.34, 8.735], [5.266, 10.204, 11.343], [3.841, 9.501, 10.912], [9.895, 2.486, 14.009], [3.418, 9.474, 7.718], [5.59, 1.285, 13.495], [8.483, 7.932, 8.662], [4.92, -0.413, 15.466], [4.455, 5.193, 6.166], [5.246, 6.572, 5.804], [1.819, 4.564, 6.531], [6.303, 0.158, 12.491], [4.248, 5.209, 7.824], [5.134, 1.151, 15.099], [1.607, 2.704, 10.038], [9.287, 4.791, 14.446], [1.495, 4.211, 13.842], [0.328, 7.123, 9.127], [10.038, 4.418, 12.081], [1.28, 7.513, 15.676], [2.536, 3.735, 10.825], [0.644, 3.569, 9.035], [4.739, 2.2, 7.881], [10.146, 8.079, 6.753], [4.772, 8.794, 7.142], [9.239, 6.339, 15.079], [6.522, 4.073, 8.216], [7.016, 1.912, 6.603], [3.622, 9.763, 9.32], [6.17, 6.789, 8.262], [5.883, 2.842, 10.958], [5.922, 2.996, 7.124], [5.887, 7.631, 6.889], [7.27, 2.058, 10.49], [8.675, 8.676, 7.237], [6.219, 1.951, 16.049], [8.685, 10.321, 7.286], [0.823, 1.729, 11.128], [0.257, 4.085, 6.428], [2.465, 3.141, 7.052], [8.018, 7.156, 14.488], [2.119, 8.528, 7.571], [7.323, 1.287, 9.052], [10.026, 3.853, 7.881], [3.101, 0.407, 6.985], [5.366, 3.873, 5.864], [8.624, 4.604, 11.335], [0.922, 7.451, 7.634], [0.096, 1.096, 14.538], [4.634, 4.548, 12.721], [9.201, 5.213, 8.282], [5.757, 4.361, 11.615], [5.44, 5.342, 10.329], [3.167, 1.871, 7.733], [7.318, 8.254, 6.399], [9.861, 1.991, 22.184], [8.506, 8.995, 23.645], [3.255, 5.491, 23.655], [8.505, 5.49, 23.646], [9.873, 5.49, 22.178], [7.204, 3.738, 23.284], [9.873, 8.992, 22.176], [9.611, 5.306, 19.976], [4.368, 9.077, 20.057], [7.181, 5.721, 19.343], [1.959, 7.24, 23.285], [7.21, 7.241, 23.276], [1.761, 9.065, 20.097], [8.447, 0.255, 21.695], [6.056, 1.993, 23.713], [0.4, 1.94, 18.226], [8.462, 7.248, 19.657], [3.197, 3.733, 21.704], [1.814, 2.057, 19.766], [1.951, 0.243, 23.292], [6.796, 3.623, 18.102], [4.26, 0.294, 18.02], [4.657, 7.179, 18.263], [5.801, 5.264, 16.245], [5.61, 9.055, 18.25], [0.803, 1.991, 23.714], [5.726, 3.738, 21.9], [5.622, 1.937, 18.43], [2.863, 3.836, 19.564], [4.621, 5.491, 22.182], [0.477, 3.738, 21.902], [6.065, 5.496, 23.704], [10.616, 7.071, 14.546], [7.075, 1.971, 19.89], [3.21, 7.243, 21.7], [5.725, 0.245, 21.9], [4.609, 1.992, 22.191], [1.474, 3.667, 17.868], [2.974, 0.249, 19.654], [4.337, 5.355, 20.051], [6.066, 8.989, 23.706], [7.153, 8.794, 19.566], [5.736, 7.242, 21.888], [9.559, 0.194, 18.064], [7.204, 0.244, 23.283], [6.813, 0.292, 18.104], [4.62, 8.993, 22.184], [0.51, 9.081, 18.459], [3.247, 1.994, 23.673], [3.037, 7.39, 19.535], [8.448, 3.732, 21.696], [8.254, 3.675, 19.58], [0.814, 5.494, 23.709], [0.537, 8.813, 16.376], [3.255, 8.994, 23.656], [4.366, 1.957, 20.043], [0.477, 0.245, 21.901], [3.196, 0.255, 21.705], [5.508, 5.37, 18.255], [6.63, 8.235, 16.861], [1.952, 3.738, 23.291], [8.498, 1.993, 23.664], [1.854, 5.671, 19.358], [0.488, 7.242, 21.892], [9.415, 3.539, 17.87], [8.461, 7.243, 21.691], [8.227, 0.216, 19.6], [0.187, 5.343, 18.017], [9.578, 9.097, 20.101], [0.813, 8.988, 23.707], [4.221, 3.68, 18.049], [9.611, 2.006, 19.961], [2.659, 10.142, 16.14], [0.728, 1.388, 16.036], [5.591, 7.647, 14.779], [9.08, 5.823, 16.628], [8.001, -0.556, 15.999], [2.422, 8.316, 17.9], [1.63, 0.31, 18.088], [2.658, 8.031, 15.02], [7.54, 3.964, 16.018], [2.914, 4.088, 15.883], [9.056, 8.623, 12.737], [9.527, -0.066, 14.348], [10.066, 7.285, 18.454], [3.374, 2.376, 12.67], [2.65, 5.922, 11.844], [3.667, 1.845, 15.19], [3.663, 8.015, 11.418]]}, "run_times": ["melt and quench of 2 cells with the learned potential PET-MAD, 64 runs (161 atoms): 1,931 to 5,747 s each on 4 vCPUs (AMD EPYC, Intel Xeon).", "r²SCAN relaxation in VASP, 128 runs (161 atoms): 1,063 to 5,224 s each on 16 vCPUs (AMD EPYC, Intel Xeon).", "HSE06 single point in VASP, 4 runs (161 atoms): 1,303 to 2,457 s each on 16 vCPUs (AMD EPYC, Intel Xeon)."]}